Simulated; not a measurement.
{"formula": "Y3Au4Zn2", "space_group": "Amm2", "property": "plasma frequency and Fermi velocity", "method": {"name": "r²SCAN", "program": "The DFT code and BoltzTraP2 26.3.1", "known_error": "In our tests on 28 metals, its plasma frequencies missed the measured ones by 13% in the median and were mostly too high, most of all in the magnets Fe and FeSn, at 1.7 and 2.6 times the measured."}, "notes": ["BoltzTraP2 interpolated the bands from 1276 irreducible k-points. The sums over the Fermi surface are at 300 K, without spin–orbit coupling. The plasma frequency is Drude's, unscreened. All electrons are taken to have one mean free path λ, which isn't calculated. Correlations that make electrons heavier are left out."], "structure": {"cell": {"a": 3.839, "b": 12.803, "c": 7.619}, "sites": [["Y", "2a", 0, 0, 0], ["Y", "4d", 0, 0.1915, 0.3801], ["Au", "2a", 0, 0, 0.6127], ["Au", "2b", 0.5, 0, 0.3203], ["Au", "4e", 0.5, 0.1754, 0.0734], ["Zn", "4e", 0.5, 0.1287, 0.7185]], "relaxed_in": "r²SCAN", "starting_structure": "a calculated one from the Materials Project"}, "values": {"plasma_frequency_eV": 4.34, "rms_fermi_velocity_1e5_m_per_s": 5.17, "resistivity_times_mean_free_path_1e-16_ohm_m2": 14.5, "lowest_plasma_frequency_eV": 3.79, "highest_plasma_frequency_eV": 5.03, "resistivity_times_mean_free_path_along_best_axis_1e-16_ohm_m2": 9.61, "resistivity_times_mean_free_path_along_worst_axis_1e-16_ohm_m2": 19.6}, "ground_state": {"method": "r²SCAN", "program": "dft", "energy_above_hull_meV_per_atom": 9, "magnetic_order": "none"}, "notes_on_the_results": {"notes": ["The plasma frequency is 5.03 eV along a, 4.12 along b and 3.79 along c, with a root mean square of 4.34. On their own k-mesh, these sums have 0.56 states per eV and atom at the Fermi level.", "The resistivity times λ is 9.61 × 10⁻¹⁶ Ω m² along a, 19.5 along b and 19.6 along c, with a harmonic mean of 14.5."]}, "run_times": {"this_property": ["r²SCAN single point with band energies (9 atoms, 210 k-points, bands at 81 k-points): 38 s on 4 vCPUs (AMD EPYC).", "r²SCAN single point with band energies, 6 runs (9 atoms, 210 k-points): from 20 s (bands at 195 k-points) to 61 s (bands at 1,276 k-points) on 16 vCPUs (AMD EPYC), summing to 3.1 min.", "BoltzTraP2, band interpolation and Boltzmann transport, 4 runs (9 atoms, 6 bands): from 7 s (81 irreducible k-points) to 15 s (1,276 irreducible k-points) on 4 vCPUs (AMD EPYC), summing to 36 s.", "Together these used 55 vCPU-minutes."]}}